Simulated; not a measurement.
{"formula": "RhCuZn2", "space_group": "P4/mmm", "property": "electric field gradients and quadrupole couplings", "method": {"name": "r²SCAN", "program": "dft", "known_error": "In our tests on 74 crystals, 83 quadrupole couplings of various elements lay typically 10% from the measured ones, and within 25% four times in five, though small ones can be far off."}, "notes": ["The gradients are for atoms at rest. Vzz is the tensor's principal value of largest size. A coupling is the size of eQVzz/h, for the isotope's tabulated quadrupole moment Q (Stone, IAEA, INDC(NDS)-0833, 2021)."], "caution": "Some of these results are doubtful; see the notes after them.", "values": {"sites": {"Rh": {"Vzz_1e21_V_per_m2": 2.54, "asymmetry": 0.0}, "Cu": {"Vzz_1e21_V_per_m2": 5.64, "asymmetry": 0.0, "Vzz_axis": "along c", "isotope": "63Cu", "quadrupole_coupling_size_MHz": 30.0, "highest_NQR_line_MHz": 15.0}, "Zn": {"Vzz_1e21_V_per_m2": 4.96, "asymmetry": 0.08, "isotope": "67Zn", "quadrupole_coupling_size_MHz": 14.6, "highest_NQR_line_MHz": 4.38}}}, "structure": {"cell": {"a": 3.842, "c": 3.492}, "sites": [["Rh", "1a", 0, 0, 0], ["Cu", "1c", 0.5, 0.5, 0], ["Zn", "2e", 0, 0.5, 0.5]], "relaxed_in": "r²SCAN", "starting_structure": "a calculated one from the Open Quantum Materials Database"}, "ground_state": {"method": "r²SCAN", "program": "dft", "energy_above_hull_meV_per_atom": 0, "magnetic_order": "none"}, "notes_on_the_results": {"notes": ["By Löwdin's projections, Cu's d orbitals hold 9.80 electrons, and dxy + dx²−y² − (dxz + dyz)/2 − dz² is −0.02, with z along the axis of Vzz. These counts move charge from anions to cations, so they compare only between sites with like neighbours, and to about 0.03 electron. A positive imbalance makes Vzz more positive, but uneven p orbitals, which aren't counted, often outweigh it.", "At Rh and Zn, a coarser mesh of k-points may change the gradient by up to a quarter, or by 0.04 × 10²¹ V/m² where it is small."]}, "run_times": {"this_property": ["r²SCAN single point with electric field gradients (4 atoms, 19,404 k-points): 18 s on 16 vCPUs (AMD EPYC).", "r²SCAN single point with electric field gradients (4 atoms, 7,200 k-points): 16 s on 4 vCPUs (AMD EPYC).", "r²SCAN single point (4 atoms, 4,056 k-points): 15 s on 4 vCPUs (AMD EPYC).", "Together these used 6.9 vCPU-minutes."]}}